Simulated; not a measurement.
{"formula": "W3Mo5", "space_group": "Im-3m", "property": "relaxed structure and formation energy", "method": {"name": "r²SCAN", "program": "dft", "known_error": "On alloys and other crystals with few anions or none in our tests, it missed measured formation enthalpies by 0.05 eV per atom and volumes by 1.5% on average. Its competing phases and elements may have used any of our builds. Put on one zero, their energies agreed within 0.13 meV per atom in nine of ten, but about one magnetic run in fifty ended in another state."}, "notes": ["A learned potential took the relaxation's first steps, and DFT finished it. No distortion of lower symmetry was looked for, except any that an order of spins or orbitals brings, so the crystal may be unstable against one.", "The values with spin–orbit coupling rest on a further run, with no atom moved. All the others leave it out.", "The hull is built from a list of measured and predicted phases of these elements, in the same method. Most of those were relaxed by a learned potential and then loosely by DFT, which in a few left the potential's cell as it was.", "In our tests the cohesive energies of 22 transition metals missed by 0.4 eV per atom on average, and a compound carries its elements' errors in proportion.", "The states at the Fermi level are averaged over about 0.1 eV.", "A label such as Mo1 counts that element's sites, in the structure's order.", "The formation energy is relative to bcc W and bcc Mo."], "values": {"formation_energy_eV_per_atom": 0.001, "energy_above_hull_meV_per_atom": 6, "cohesive_energy_eV_per_atom": 6.51, "band_gap_eV": 0.0, "states_at_fermi_level_per_eV_per_atom": 0.47, "unenhanced_sommerfeld_coefficient_mJ_per_K2_per_mol_of_atoms": 1.1, "density_g_per_cm3": 13.6, "volume_Å3_per_atom": 15.74, "magnetic_order": "none", "formation_energy_with_spin_orbit_eV_per_atom": 0.005, "band_gap_with_spin_orbit_eV": 0.0, "states_at_fermi_level_with_spin_orbit_per_eV_per_atom": 0.46, "dimensions_of_bonding": 3, "is_polar": false, "nearest_neighbours_Å": {"Mo–Mo": 2.73, "W–Mo": 2.73}, "neighbours": {"W": "10 Mo (8 at 2.73 and 2 at 3.16 Å) and 4 W at 3.16 Å", "Mo1": "8 Mo at 2.73 Å and 6 W at 3.16 Å", "Mo2": "8 Mo (2 at 2.73 and 6 at 3.16 Å) and 6 W at 2.73 Å"}, "lowest_mixture_of_other_formulas": [{"formula": "WMo", "space_group": "Pm-3m", "share_of_atoms": 0.75, "formation_energy_eV_per_atom": -0.008, "structure_is_from": "OQMD"}, {"formula": "Mo", "share_of_atoms": 0.25}], "energy_above_that_mixture_meV_per_atom": 6}, "structure": {"cell": {"a": 6.315}, "sites": [["W", "6b", 0, 0.5, 0.5], ["Mo", "2a", 0, 0, 0], ["Mo", "8c", 0.25, 0.25, 0.25]], "relaxed_in": "r²SCAN", "before_relaxation": {"source": "a calculated one from the Alexandria database", "space_group": "Im-3m", "cell": {"a": 6.347}, "sites": [["W", "6b", 0, 0.5, 0.5], ["Mo", "2a", 0, 0, 0], ["Mo", "8c", 0.25, 0.25, 0.25]]}}, "notes_on_the_results": {"notes": ["Another structure of this formula, one from Alexandria in space group Pmm2, lies 1 meV per atom above the crystal, which counts as a tie, and has nearly the same volume.", "No lower state came from starting with parallel or opposed spins."]}, "run_times": {"relaxation_and_ground_state": ["The learned potential PET-MAD, first guess at the structure, which DFT may not use (8 atoms): 8 s on 4 vCPUs (AMD EPYC).", "r²SCAN single point, 15 runs: from 4 s (8 atoms, 7×7×7 k-mesh, light settings) to 36 s (16 atoms, 128 k-points, spin-polarised, light settings) on 4 vCPUs (Intel Xeon), summing to 3.3 min.", "r²SCAN single point, 2 runs (spin-polarised, light settings): 5 s (8 atoms, 7×7×7 k-mesh) and 9 s (16 atoms, 128 k-points) on 16 vCPUs (AMD EPYC).", "r²SCAN relaxation (8 atoms, 7×7×7 k-mesh, 5 steps): 11 s on 4 vCPUs (Intel Xeon).", "r²SCAN single point with band energies (8 atoms, 7×7×7 k-mesh, bands at 72 k-points): 14 s on 4 vCPUs (Intel Xeon).", "r²SCAN single point with density of states (8 atoms, 6×6×6 k-mesh, 12×12×12 k-mesh for the density of states): 10 s on 4 vCPUs (Intel Xeon).", "r²SCAN+SOC single point with density of states (8 atoms, 6×6×6 k-mesh, 12×12×12 k-mesh for the density of states): 24 s on 16 vCPUs (Intel Xeon).", "Together these used 26 vCPU-minutes."]}}